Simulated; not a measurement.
{"formula": "Pt2In2O7", "space_group": "Fd-3m", "property": "refractive index and optical absorption", "method": {"name": "r²SCAN by independent particles, moved to HSE06's gap, without excitons, local fields, phonons or spin–orbit coupling", "program": "dft", "known_error": "In our tests on 54 crystals with direct gaps over 1.2 eV, it missed the refractive index measured below the gap by 3% on average, while Abbe numbers were about a quarter too high, and absorption near the edge was often only half the measured."}, "notes": ["If p, d or f levels of Pt form a band edge, spin–orbit coupling mixes them, which can brighten a weak or forbidden transition, though not one that parity forbids.", "If this gap lies between the filled and the empty d levels of Pt, excitations within that shell can absorb light far below it.", "The onsets share the error of HSE06's gap. We have no test on such crystals, and in our tests on nine compounds of Pd, Pt or Ir without moments, none an oxide, fluoride or chloride, HSE06 missed the measured gap by 0.3 eV on average, either way.", "The remaining notes are on the crystal's structure and ground state.", "In our tests on compounds of Rh, Ir, Pd, Pt or Au with oxygen or a halogen, the gap in r²SCAN was typically 30 to 50% narrower than HSE06's, which may itself be too wide.", "With spin–orbit coupling a gap in r²SCAN is usually too narrow, so it needn't be nearer the real one than the gap without."], "caution": "Some of these results are doubtful; see the notes after them.", "values": {"refractive_index_at_long_wavelengths": 2.46, "electronic_permittivity": 6.04, "refractive_index_at_589_nm": 2.56, "abbe_number": 19, "onset_of_direct_absorption_at_1_per_μm_eV": 4.11, "onset_above_band_gap_eV": 0.28, "onset_of_direct_absorption_at_10_per_μm_eV": 4.3, "direct_absorption_at_589_nm_per_μm": 0, "efficiency_of_an_ideal_solar_cell_0.5_μm_thick_by_direct_absorption_percent": 0.0}, "structure": {"origin_choice": 2, "cell": {"a": 9.993}, "sites": [["Pt", "16c", 0, 0, 0], ["In", "16d", 0.5, 0.5, 0.5], ["O", "8b", 0.375, 0.375, 0.375], ["O", "48f", 0.3426, 0.125, 0.125]], "relaxed_in": "r²SCAN", "starting_structure": "a calculated one from the Materials Project"}, "ground_state": {"method": "r²SCAN", "program": "dft", "energy_above_hull_meV_per_atom": 0, "magnetic_order": "none"}, "notes_on_the_results": {"notes": ["Every transition is moved up by 1.09 eV, which makes the least direct gap 3.82 eV, as in HSE06. That is also its band gap.", "The transition across r²SCAN's least direct gap, at Γ, is forbidden or nearly so: its Kane energy 2|p|²/m is under 0.01 eV. The first transition at that point whose mean Kane energy is 1 eV or more lies 1.41 eV higher.", "Up to 11 eV, the mean ε₂, smoothed, has peaks of 11 at 5.2 eV, 11 at 6.5 eV, 7.8 at 7.1 eV and 3.6 at 10.4 eV.", "Spin–orbit coupling, which is left out, narrows the least direct gap by 0.23 eV, and may move the onsets by as much."]}, "run_times": {"this_property": ["HSE06 single point (22 atoms, 4×4×4 k-mesh): 22 s on 16 vCPUs (AMD EPYC).", "r²SCAN single point with independent-particle optics, 2 runs (22 atoms, 4×4×4 k-mesh): 14 s (1 k-point for the optics, 53 empty bands) and 2.7 min (78 empty bands) on 4 vCPUs (AMD EPYC).", "Together these used 17 vCPU-minutes."]}}